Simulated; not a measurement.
{"formula": "V4MoPt5", "space_group": "P4/mmm", "property": "relaxed structure and formation energy", "method": {"name": "r²SCAN", "program": "dft", "known_error": "On magnetic metals in our tests, it missed measured formation enthalpies by 0.08 eV per atom and volumes by 2% on average. Its competing phases and elements may have used any of our builds. Put on one zero, their energies agreed within 0.13 meV per atom in nine of ten, but about one magnetic run in fifty ended in another state."}, "notes": ["A learned potential took the relaxation's first steps, and DFT finished it. No distortion of lower symmetry was looked for, except any that an order of spins or orbitals brings, so the crystal may be unstable against one.", "The values with spin–orbit coupling rest on a further run, with no atom moved and the spins started along c. All the others leave it out.", "The hull is built from a list of measured and predicted phases of these elements, in the same method. Most of those were relaxed by a learned potential and then loosely by DFT, which in a few left the potential's cell as it was.", "In our tests the cohesive energies of 22 transition metals missed by 0.4 eV per atom on average, and a compound carries its elements' errors in proportion.", "The states at the Fermi level are averaged over about 0.1 eV.", "A label such as V1 counts that element's sites, in the structure's order.", "The formation energy is relative to bcc V, bcc Mo and fcc Pt.", "Our list of phases has no other structure of this formula, so none was compared."], "caution": "Some of these results are doubtful; see the notes after them.", "structure": {"cell": {"a": 2.707, "c": 19.685}, "sites": [["V", "2g", 0, 0, 0.2044], ["V", "2g", 0, 0, 0.4014], ["Mo", "1a", 0, 0, 0], ["Pt", "1d", 0.5, 0.5, 0.5], ["Pt", "2h", 0.5, 0.5, 0.1039], ["Pt", "2h", 0.5, 0.5, 0.3038]], "relaxed_in": "r²SCAN", "before_relaxation": {"source": "a calculated one from the Alexandria database", "space_group": "P4/mmm", "cell": {"a": 2.712, "c": 19.768}, "sites": [["V", "2g", 0, 0, 0.2042], ["V", "2g", 0, 0, 0.4013], ["Mo", "1a", 0, 0, 0], ["Pt", "1d", 0.5, 0.5, 0.5], ["Pt", "2h", 0.5, 0.5, 0.1066], ["Pt", "2h", 0.5, 0.5, 0.3029]]}}, "values": {"formation_energy_eV_per_atom": -0.568, "energy_above_hull_meV_per_atom": 44, "cohesive_energy_eV_per_atom": 5.84, "band_gap_eV": 0.0, "states_at_fermi_level_per_eV_per_atom": 0.8, "unenhanced_sommerfeld_coefficient_mJ_per_K2_per_mol_of_atoms": 1.89, "density_g_per_cm3": 14.67, "volume_Å3_per_atom": 14.43, "magnetic_order": "antiferromagnetic", "kind_of_order_is_decided_in_this_method": true, "net_moment_μB_per_formula_unit": 0.0, "formation_energy_with_spin_orbit_eV_per_atom": -0.564, "band_gap_with_spin_orbit_eV": 0.0, "states_at_fermi_level_with_spin_orbit_per_eV_per_atom": 0.81, "dimensions_of_bonding": 3, "is_polar": false, "nearest_neighbours_Å": {"Mo–Mo": 2.71, "Pt–Pt": 2.71, "V–V": 2.71}, "neighbours": {"V1": "4 V at 2.71 Å and 8 Pt (4 at 2.74 and 4 at 2.75 Å) [cuboctahedron]", "V2": "4 V at 2.71 Å and 8 Pt (4 at 2.71 and 4 at 2.73 Å) [cuboctahedron]", "Mo": "4 Mo at 2.71 Å and 8 Pt at 2.80 Å [cuboctahedron]", "Pt1": "4 Pt at 2.71 Å and 8 V at 2.73 Å [cuboctahedron]", "Pt2": "4 Pt at 2.71 Å, 4 V at 2.75 Å and 4 Mo at 2.80 Å [cuboctahedron]", "Pt3": "4 Pt at 2.71 Å and 8 V (4 at 2.71 and 4 at 2.74 Å) [cuboctahedron]"}, "lowest_mixture_of_other_formulas": [{"formula": "VPt", "space_group": "Pmma", "share_of_atoms": 0.8, "formation_energy_eV_per_atom": -0.678, "structure_is_from": "the Materials Project"}, {"formula": "MoPt", "space_group": "Pmma", "share_of_atoms": 0.2, "formation_energy_eV_per_atom": -0.348, "structure_is_from": "the Materials Project"}], "energy_above_that_mixture_meV_per_atom": 44}, "notes_on_the_results": {"notes": ["Only some starts reach its moments, and DFT often gives such a metal moments that the real one lacks, so this one's may not be real."]}, "run_times": {"relaxation_and_ground_state": ["The learned potential PET-OMat, first guess at the structure, which DFT may not use (10 atoms): 8 s on 4 vCPUs (AMD EPYC).", "r²SCAN single point, 14 runs: from 9 s (10 atoms, 242 k-points, light settings) to 48 s (20 atoms, 121 k-points, spin-polarised, light settings) on 4 vCPUs (AMD EPYC), summing to 4.5 min.", "r²SCAN single point, 11 runs (spin-polarised): from 15 s (20 atoms, 128 k-points, light settings) to 61 s (40 atoms, 98 k-points, light settings) on 16 vCPUs (AMD EPYC), summing to 6.2 min.", "r²SCAN relaxation, 2 runs (10 atoms, 256 k-points): 21 s (6 steps) and 24 s (5 steps) on 4 vCPUs (AMD EPYC).", "r²SCAN relaxation, 6 runs: from 14 s (10 atoms, 676 k-points, 4 steps) to 89 s (20 atoms, 324 k-points, spin-polarised, 8 steps) on 16 vCPUs (AMD EPYC), summing to 5.0 min.", "r²SCAN single point with band energies (20 atoms, 324 k-points, bands at 111 k-points, spin-polarised): 57 s on 16 vCPUs (AMD EPYC).", "r²SCAN single point with density of states (20 atoms, 98 k-points, 784-point k-mesh for the density of states, spin-polarised): 34 s on 16 vCPUs (AMD EPYC).", "r²SCAN+SOC single point with density of states (20 atoms, 98 k-points, 784-point k-mesh for the density of states): 2.1 min on 16 vCPUs (AMD EPYC).", "Together these used 4.3 vCPU-hours."]}}